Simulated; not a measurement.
{"formula": "MgF2", "space_group": "P4_2/mnm", "property": "a dopant's or impurity's charge states, levels and formation energy", "of": {"defect": "B on Mg's site"}, "series": ["Guests on Mg's site in MgF2 (P4_2/mnm)", "B on Mg's site in different crystals"], "results": {"r²SCAN": {"method": {"name": "r²SCAN supercell at one k-point, searched from several starting structures in PBEsol, corrected for its size, and set against HSE06's band edges, with the energies of the states that are stable or nearly so from a larger supercell of 192 atoms", "program": "VASP 6.6.1 for the supercells and the alignment of the band edges, and our DFT code for the host's permittivities, gap in HSE06 and competing phases, with our own scripts for the search, the relaxations and the size correction", "known_error": "As it's run here, 16 levels of single donors were 0.12 eV from measured ones on average, or 39% of their mean depth. It gave no value for 4 more, which may be the harder ones. The tests of the method as it's run here weren't blind: the calculation, and our rules for which values count, were refined after results on those cases had been seen, though nothing was fitted to them. With earlier builds and no larger supercell, a blind test missed our pass mark on 20 donors, whose depths were 0.15 eV from measured ones on average (75% of the mean depth). Formation energies were checked only for 8 interstitial 3d metals in Si, and were 0.43 eV (16%) from measured ones on average, and mostly too low.", "formation_energies": "They are VASP's, all lowered by 0.31 eV, which is our DFT code's difference from it on single points at a charge of +1, each with its own elements. That is because VASP's PAW files here are lighter. At a charge of 0 the shifted energy still lies about 0.14 eV below our DFT code's. The codes' difference can change with the guest's valence and bonds, so at another charge most of that shift may not apply."}, "values": {"host_band_gap_in_HSE06_eV": 9.47, "stable_charges": [1, 0, -1], "further_charges_may_be_stable": true, "transition_levels": [{"charges": "+1/0", "above_valence_band_eV": 7.29, "below_conduction_band_eV": 2.18}, {"charges": "0/-1", "above_valence_band_eV": 8.19, "below_conduction_band_eV": 1.28}], "formation_energy_with_fermi_level_at_valence_band_top_eV": {"+1": -2.74, "0": 4.55, "-1": 12.73}, "formation_energy_with_fermi_level_in_mid_gap_eV": 1.99, "growth_for_these_energies": {"favours_the_defect": "most", "chemical_potentials_from_elements_at_0_K_eV": {"B": 0.0, "Mg": -3.29}, "in_equilibrium_with": ["elemental B", "solid Mg(BF₄)₂ (structure by analogy)"]}, "unpaired_electrons": {"+1": 0, "0": 1, "-1": 0}, "capture_of_a_carrier": {"charge_before": 0, "captures": "hole", "zero_phonon_line_eV": 7.29, "relaxation_energy_eV": 3.37, "mean_phonon_energy_meV": null, "huang_rhys_factor": null, "classical_barrier_to_nonradiative_capture_eV": null, "emission_peak_if_radiative_eV": 3.92, "emission_width_at_300_K_eV": null}}, "bader_charges": {"method": "Bader's partition of r²SCAN's density in our DFT code, on VASP's structures and spins, in units of e. They are usually much smaller than formal charges.", "by_the_cell's_charge": {"+1": {"guest": 2.53, "atom_that_it_replaces": 1.8, "nearest_neighbours": [{"element": "F", "count": 4, "mean_charge": -0.87, "in_the_perfect_crystal": -0.9}]}, "0": {"guest": 1.77, "atom_that_it_replaces": 1.8, "nearest_neighbours": [{"element": "F", "count": 3, "mean_charge": -0.9, "in_the_perfect_crystal": -0.9}]}, "−1": {"guest": 0.99, "atom_that_it_replaces": 1.8, "nearest_neighbours": [{"element": "F", "count": 2, "mean_charge": -0.92, "in_the_perfect_crystal": -0.9}]}}}, "second_code": {"method": "Our DFT code repeated the stable states in r²SCAN as single points on VASP's structures and spins, with its own PAW files and its own energies of the elements. It then searched each for a lower electronic state, with the spin free and the atoms held. The structures, the band edges, any change in a larger supercell and any hydrogen-like estimate are taken from the first calculation, so those aren't checked.", "levels_above_valence_band": {"(+1/0)": {"VASP_eV": 7.29, "dft_eV": 7.43, "difference_as_percent_of_the_gap": 1.5}, "(0/−1)": {"VASP_eV": 8.19, "dft_eV": 8.19, "difference_as_percent_of_the_gap": 0.0}}, "formation_energy_from_the_elements_in_mid_gap": {"VASP_eV": 5.59, "dft_eV": 5.28, "difference_as_percent": -5.5}, "search_by_charge": {"+1": "It found no state more than 0.05 eV lower.", "0": "It found no state more than 0.05 eV lower.", "−1": "It found no state more than 0.05 eV lower."}}, "g0w0": {"method": "Our DFT code ran G₀W₀ from r²SCAN, without spin–orbit coupling, on the host's own cell, with a k-mesh of 5×3×3, and on the defect's closed shells, with the supercell's 78 sites and one k-point. A closed shell's quasiparticle gives the level with the atoms held, and our own code corrects that for the cell's size, taking its charge as a point. VASP's energy of the relaxation that follows is added where an electron leaves, and subtracted where one arrives. A level that takes several electrons at once is the mean of its steps. These levels weren't converged in the cell's size or checked against measurements, and a d or f level can depend strongly on the functional from which G₀W₀ starts.", "host's_gap_eV": 12.54, "levels": {"(0/−1)": {"r²SCAN's_level_as_percent_of_HSE06's_gap": 86, "G₀W₀'s_level_above_its_valence_band_eV": 10.06, "as_percent_of_its_gap": 80, "steps": [{"from_charge": -1, "to_charge": 0, "G₀W₀'s_level_with_the_atoms_held_eV": 6.01, "r²SCAN's_relaxation_energy_eV": 4.01, "change_in_a_larger_supercell_eV": 0.04}]}}}}, "HSE06": {"method": {"name": "HSE06 supercell at one k-point, with the atoms relaxed from where r²SCAN left them after a search in PBEsol, and corrected for its size, with r²SCAN's changes of energy in a larger supercell of 192 atoms", "program": "Our DFT code, after the semilocal runs in VASP 6.6.1, with our own scripts for the search, the relaxations and the size correction", "known_error": "As it's run here, 19 levels of single donors were 0.10 eV from measured ones on average, or 32% of their mean depth. It gave no value for 1 more, which may be the harder ones. The tests of the method as it's run here weren't blind: the calculation, and our rules for which values count, were refined after results on those cases had been seen, though nothing was fitted to them. With an earlier build of VASP, no larger supercell and the atoms held, a blind test missed our pass mark on 20 donors, whose depths were 0.13 eV from measured ones on average (59% of the mean depth)."}, "values": {"host_band_gap_eV": 9.47, "stable_charges": [1, 0, -1], "further_charges_may_be_stable": true, "transition_levels": [{"charges": "+1/0", "above_valence_band_eV": 7.7, "below_conduction_band_eV": 1.77}, {"charges": "0/-1", "above_valence_band_eV": 8.16, "below_conduction_band_eV": 1.31}], "capture_of_a_carrier": {"charge_before": 0, "captures": "hole", "zero_phonon_line_eV": 7.7, "relaxation_energy_eV": 3.75, "mean_phonon_energy_meV": null, "huang_rhys_factor": null, "classical_barrier_to_nonradiative_capture_eV": null, "emission_peak_if_radiative_eV": 3.95, "emission_width_at_300_K_eV": null}}}, "DD-RSH-CAM": {"method": {"name": "DD-RSH-CAM supercell at one k-point, with the atoms relaxed from where r²SCAN left them after a search in PBEsol, and corrected for its size, with r²SCAN's changes of energy in a larger supercell of 192 atoms", "program": "Our DFT code, after the semilocal runs in VASP 6.6.1, with our own scripts for the search, the relaxations and the size correction", "known_error": "As it's run here, 20 levels of single donors were 0.15 eV from measured ones on average, or 50% of their mean depth, and mostly too deep. The tests of the method as it's run here weren't blind: the calculation, and our rules for which values count, were refined after results on those cases had been seen, though nothing was fitted to them. With an earlier build of VASP, no larger supercell and the atoms held, a blind test missed our pass mark on 17 donors, whose depths were 0.19 eV from measured ones on average (79% of the mean depth)."}, "values": {"host_band_gap_eV": 14.21, "stable_charges": [1, 0, -1], "further_charges_may_be_stable": true, "transition_levels": [{"charges": "+1/0", "above_valence_band_eV": 11.27, "below_conduction_band_eV": 2.94}, {"charges": "0/-1", "above_valence_band_eV": 11.65, "below_conduction_band_eV": 2.56}], "capture_of_a_carrier": {"charge_before": 0, "captures": "hole", "zero_phonon_line_eV": 11.27, "relaxation_energy_eV": 4.24, "mean_phonon_energy_meV": null, "huang_rhys_factor": null, "classical_barrier_to_nonradiative_capture_eV": null, "emission_peak_if_radiative_eV": 7.03, "emission_width_at_300_K_eV": null}}}}, "agreement": "The functionals r²SCAN, HSE06 and DD-RSH-CAM agree that this defect can turn positive (a donor level) or negative (an acceptor level), and that it is stable at a charge of +1, 0 and −1. A level counts here however deep it is, and needn't dope the crystal. Further charges may be stable in each. Of the levels that can be compared, (+1/0) differs most: r²SCAN, HSE06 and DD-RSH-CAM put it 77%, 81% and 79% of the way up their gaps, and differ by 4% of the gap. These results aren't independent: the hybrids start from r²SCAN's structures and spins, or from each other's, and try no other charge, and r²SCAN takes HSE06's band edges.", "formation_energy_from_the_elements_in_mid_gap": {"about": "The guest comes from its element at 0 K, and any atom that it replaces returns to its own, so no compound limits their chemical potentials. The Fermi level is in the middle of HSE06's gap, and each method has its own lowest charge there. The elements have r²SCAN's structures and magnetic orders in each method, but for weak moments and moves worth under 0.05 eV, and any change that r²SCAN found in a larger supercell is added in each. Unless it's noted otherwise, the r²SCAN and rev-vdW-DF2 values are VASP's, shifted by our DFT code's difference from it on single points in r²SCAN. The HSE06 value comes from the same code and supercells as its levels, with no dispersion forces. The rev-vdW-DF2 value comes from single points in VASP on r²SCAN's structures and spins, at each charge within 0.5 eV of the lowest in r²SCAN. HSE06's and rev-vdW-DF2's formation energies haven't been checked against measurements. The shift of VASP's values is 0.31 eV downwards.", "r²SCAN": {"program": "VASP, shifted towards our DFT code", "charge": 1, "energy_eV": 5.28}, "HSE06": {"program": "our DFT code", "charge": 1, "energy_eV": 4.86, "by_charge_with_fermi_level_at_valence_band_top_eV": {"+1": 0.12, "0": 7.82, "−1": 15.98}}, "rev-vdW-DF2": {"program": "VASP, shifted towards our DFT code", "charge": 1, "energy_eV": 5.12}, "agreement": {"on_the_sign": "they agree", "spread_eV": 0.42, "spread_as_percent_of_the_mean_size": 8}}, "explaining_quantities": {"about": "These are for the first supercell, and the charges that came out stable, except those whose energy is only an estimate. Each functional relaxes from the last one's structure, and stops once it's predicted to gain under 8 meV more (16 in r²SCAN, after its first step), so distances may be a few hundredths of an Å off its own minimum, or still the last one's. One k-point can split bonds that should be equal, by as much as 6% for a soft centre in a narrow gap, and so a splitting of that size doesn't show a real distortion. A guest's move off its site may be false too. Orbitals are Kohn–Sham ones at the supercell's one k-point, which misses the band edges, and count from that functional's own valence-band top with no correction for the cell's charge, so they aren't transition levels. The nearest atoms needn't all be bonded.", "host_band_edges_on_r²SCAN's_structure_with_the_mean_potentials_aligned": {"r²SCAN": {"valence_band_top_eV": 0.0, "conduction_band_bottom_eV": 8.05}, "HSE06": {"valence_band_top_eV": -1.13, "conduction_band_bottom_eV": 8.34}}, "host_static_permittivity_in_r²SCAN_principal_values": [4.6, 5.4, 5.4], "r²SCAN": {"moments_and_shares": "within VASP's atomic spheres", "nearest_atoms_of_the_replaced_atom_Å": {"F": [1.98, 1.98, 1.99, 1.99, 1.99, 1.99]}, "by_charge": {"+1": {"no_atom_moved_in_this_functional": true, "nearest_atoms_Å": {"F": [1.39, 1.4, 1.45, 1.47, 2.63, 2.7]}, "guest_off_its_site_Å": 0.66, "largest_move_of_a_host_atom_Å": 0.75, "the_cell's_moment_μB": 0, "highest_filled_orbital": {"eV": 0.61, "percent_on_the_guest": 0}, "lowest_empty_orbital": {"eV": 8.37, "percent_on_the_guest": 2}}, "0": {"no_atom_moved_in_this_functional": true, "nearest_atoms_Å": {"F": [1.45, 1.46, 1.48, 2.52, 2.56, 2.56]}, "guest_off_its_site_Å": 0.6, "largest_move_of_a_host_atom_Å": 0.39, "the_cell's_moment_μB": 1, "moment_on_the_guest_μB": 0.49, "highest_filled_orbital": {"eV": 5.34, "percent_on_the_guest": 64}, "lowest_empty_orbital": {"eV": 8.46, "percent_on_the_guest": 18}}, "-1": {"nearest_atoms_Å": {"F": [1.44, 1.45, 2.64, 2.64], "Mg": [2.62, 2.81]}, "guest_off_its_site_Å": 1.47, "largest_move_of_a_host_atom_Å": 0.83, "the_cell's_moment_μB": 0, "highest_filled_orbital": {"eV": 4.21, "percent_on_the_guest": 56}, "lowest_empty_orbital": {"eV": 8.04, "percent_on_the_guest": 69}}}}, "HSE06": {"moments_and_shares": "Hirshfeld's and Voronoi's, in our DFT code", "nearest_atoms_of_the_replaced_atom_Å": {"F": [1.98, 1.98, 1.99, 1.99, 1.99, 1.99]}, "by_charge": {"+1": {"nearest_atoms_Å": {"F": [1.38, 1.39, 1.44, 1.46, 2.66, 2.72]}, "guest_off_its_site_Å": 0.67, "largest_move_of_a_host_atom_Å": 0.77, "the_cell's_moment_μB": 0, "highest_filled_orbital": {"eV": 0.64, "percent_on_the_guest": 0}, "lowest_empty_orbital": {"eV": 9.83, "percent_on_the_guest": 1}}, "0": {"nearest_atoms_Å": {"F": [1.45, 1.46, 1.47, 2.55, 2.58, 2.59]}, "guest_off_its_site_Å": 0.61, "largest_move_of_a_host_atom_Å": 0.39, "the_cell's_moment_μB": 1, "moment_on_the_guest_μB": 0.64, "highest_filled_orbital": {"eV": 5.91, "percent_on_the_guest": 64}, "lowest_empty_orbital": {"eV": 9.86, "percent_on_the_guest": 14}}, "-1": {"nearest_atoms_Å": {"F": [1.43, 1.44, 2.63, 2.64], "Mg": [2.61, 2.81]}, "guest_off_its_site_Å": 1.47, "largest_move_of_a_host_atom_Å": 0.83, "the_cell's_moment_μB": 0, "highest_filled_orbital": {"eV": 4.8, "percent_on_the_guest": 60}, "lowest_empty_orbital": {"eV": 9.68, "percent_on_the_guest": 56}}}}, "DD-RSH-CAM": {"moments_and_shares": "Hirshfeld's and Voronoi's, in our DFT code", "nearest_atoms_of_the_replaced_atom_Å": {"F": [1.99, 1.99, 1.99, 1.99, 1.99, 1.99]}, "by_charge": {"+1": {"nearest_atoms_Å": {"F": [1.34, 1.36, 1.41, 1.42, 2.77, 2.85]}, "guest_off_its_site_Å": 0.73, "largest_move_of_a_host_atom_Å": 0.84, "the_cell's_moment_μB": 0, "highest_filled_orbital": {"eV": 0.74, "percent_on_the_guest": 0}, "lowest_empty_orbital": {"eV": 14.61, "percent_on_the_guest": 1}}, "0": {"nearest_atoms_Å": {"F": [1.41, 1.41, 1.44, 2.7, 2.71, 2.71]}, "guest_off_its_site_Å": 0.7, "largest_move_of_a_host_atom_Å": 0.44, "the_cell's_moment_μB": 1, "moment_on_the_guest_μB": 0.65, "highest_filled_orbital": {"eV": 7.23, "percent_on_the_guest": 67}, "lowest_empty_orbital": {"eV": 14.69, "percent_on_the_guest": 9}}, "-1": {"nearest_atoms_Å": {"F": [1.38, 1.4, 2.64, 2.74], "Mg": [2.67, 2.84]}, "guest_off_its_site_Å": 1.43, "largest_move_of_a_host_atom_Å": 0.84, "the_cell's_moment_μB": 0, "highest_filled_orbital": {"eV": 6.54, "percent_on_the_guest": 65}, "lowest_empty_orbital": {"eV": 14.83, "percent_on_the_guest": 28}}}}}, "structure": {"host": {"relaxed_in": "r²SCAN", "relaxed_by": "our DFT code", "cell": {"a": 4.619, "c": 3.045}, "sites": [["Mg", "2a", 0, 0, 0], ["F", "4f", 0.303, 0.303, 0]], "starting_structure": "a measured one from the Crystallography Open Database"}, "defect_in_r²SCAN": {"supercell_vectors_Å": [[9.239, 0.0, -3.045], [0.0, 4.619, -9.134], [4.619, 9.239, 0.0]], "the_16_nearest_atoms_from_the_guest_by_charge_Å": {"+1": [["F", 0.1, -0.72, -1.18], ["F", -1.15, 0.54, 0.59], ["F", 0.9, 1.12, -0.17], ["F", 0.5, -0.85, 1.09], ["F", -2.02, -1.68, -0.26], ["F", -1.52, 0.97, -2.01], ["Mg", -0.53, -0.16, 2.83], ["F", 2.66, -1.53, -0.32], ["F", 0.82, 1.26, 2.71], ["Mg", 1.86, 2.25, 1.3], ["Mg", 1.85, -2.51, 1.2], ["F", 0.81, -3.3, -0.29], ["Mg", -0.68, -0.02, -3.35], ["Mg", 1.78, 2.23, -1.89], ["F", 3.18, 0.81, 1.21], ["Mg", 1.83, -2.53, -1.8]], "0": [["F", 0.42, -0.73, -1.19], ["F", 0.42, -0.74, 1.19], ["F", 0.87, 1.2, 0.0], ["F", -2.0, -1.54, 0.01], ["F", -1.54, 1.06, -1.74], ["F", -1.53, 1.07, 1.75], ["F", 2.7, -1.43, 0.0], ["Mg", -0.66, 0.07, -3.04], ["Mg", -0.66, 0.08, 3.06], ["F", 0.81, -3.2, 0.0], ["Mg", 1.79, -2.35, 1.49], ["Mg", 1.79, -2.35, -1.5], ["Mg", 1.75, 2.33, 1.59], ["Mg", 1.75, 2.34, -1.59], ["F", 0.86, 1.36, 3.06], ["F", 0.84, 1.39, -3.06]], "-1": [["F", -0.16, 1.43, 0.09], ["F", -0.38, -0.48, 1.31], ["Mg", 0.79, -1.98, -1.53], ["F", 2.15, -1.53, 0.03], ["F", -0.87, -1.29, -2.14], ["Mg", 0.97, -2.22, 1.42], ["F", 2.2, 1.06, 1.43], ["F", 2.28, 1.12, -1.59], ["F", -0.04, -3.06, -0.02], ["Mg", 0.87, 2.56, 1.52], ["Mg", 0.86, 2.48, -1.66], ["F", -2.85, -1.33, -0.04], ["F", -2.35, 1.19, -1.76], ["F", -2.44, 1.18, 1.63], ["Mg", 3.2, 0.14, -0.08], ["Mg", -1.54, 0.25, 2.96]]}}}, "notes": {"on all the methods": ["Charges from +1 to −1 were calculated, in a supercell of 78 atoms whose images lie 9.7 Å apart. There, at one mean-value k-point, away from Γ, VASP relaxed 54 defect structures with PBEsol, and then, with r²SCAN, the best at each charge that the defect held. A relaxation stops, often at its first step in the second functional, once it is predicted to gain under 4 meV more in the first or 8 meV in the second (16 after its first step), and that gain is counted. One that runs out of steps may have up to 50 meV left. The size correction (after Kumagai and Oba) uses a static permittivity of 4.6 to 5.4 by axis. Of the structures in PBEsol, 36 began from random distortions, at charges of +1, 0 and −1. Where PBEsol left other forms near the best there, the lowest few were relaxed in r²SCAN too. Last, four in PBEsol began from the best structure of a nearby charge. That stage, with its finds carried to nearby charges, lowered the first supercell's own state by 0.34 eV at −1. Since the first supercell's size can decide between close structures, one more of them, at a charge of +1, was relaxed in r²SCAN in a larger one too. No clearly lower state came of that.", "Only the nearest neighbours are listed, so longer bonds may be left out.", "Every value leaves out spin–orbit coupling, which in r²SCAN hardly changes the host's gap.", "The host was relaxed with its symmetry kept. On a coarser k-mesh that both codes took, VASP's gap with the supercell's PAW files differs from our DFT code's in HSE06 by −0.035 eV (−0.4%), and in DD-RSH-CAM by −0.087 eV (−0.6%). The conduction-band bottom is set by our DFT code's gap, so depths below it from VASP's cells would change by as much against VASP's own.", "DD-RSH-CAM's share of exact exchange comes from the electronic permittivity in r²SCAN, and wasn't made self-consistent. Fitted to the screening in the random-phase approximation on r²SCAN's bands, its inverse range is 1.53 Å⁻¹.", "The search can still miss a lower structure. In 91 settled defects of a random sample, twelve further random starting structures at each charge that they held lowered the least energy at some Fermi level by over 0.1 eV in 11, in r²SCAN's first supercell. The median of those falls was 0.4 eV (17% of the gap), and the largest 1.9 eV. Counting unstable charges too, 27 of 424 states fell by over 0.1 eV. This record's values include no such further random structures.", "At a charge of −1, the stage with random starts replaced the search's earlier state, for a gain of under 0.5 eV. That earlier state didn't go on to any larger supercell or hybrid, where it could be the lower. ", "To scale any error here, 0.1 eV is 1.1% of this crystal's gap in HSE06. The tests and other runs of ours that the methods' notes cite mostly used earlier builds of the programs."], "on r²SCAN": ["Aligned by the mean electrostatic potential, HSE06's valence-band top lies 1.13 eV below r²SCAN's, and its conduction-band bottom 0.29 eV above r²SCAN's, whose gap is 8.05 eV with the supercell's settings. Unless it is said below, a deep level stays put while those edges move, so its depth changes by that edge's shift.", "With r²SCAN, VASP also relaxed the states that are stable or nearly so in a larger supercell, of 192 atoms whose images lie 13.1 Å apart, and corrected them likewise. That changed their energies by +0.10 eV at +1, 0.00 eV at 0 and +0.04 eV at −1. The results include those changes, while the structures and the relaxation that follows a capture are the first cell's. Any other charge takes the change of the nearest one that was repeated. Counting from the valence-band top, the first cell alone gave (+1/0) at 7.39 eV; (0/−1) at 8.15 eV. A still larger cell might move (+1/0) and the formation energy by up to as much again, either way.", "At a charge of +1, it has 4 F at 1.39 to 1.47 Å, where Mg had 6 F at 1.99 Å (of which 2 F are now 2.63 to 2.70 Å away), and lies 0.7 Å off the site, and 2 F atoms have moved 0.8 Å towards the defect's site. At a charge of 0, with one unpaired electron and 77% of the atoms' spin on one B, it has 3 F at 1.45 to 1.48 Å, where Mg had 6 F at 1.99 Å (of which 3 F are now 2.52 to 2.56 Å away), and lies 0.6 Å off the site. At a charge of −1, it has 2 F at 1.44 Å, where Mg had 6 F at 1.99 Å (of which 4 F are now 2.64 to 3.16 Å away), and lies 1.5 Å off the site, and one F atom has moved 0.8 Å away from the defect's site.", "At a charge of 0 the defect can capture a hole from the valence-band top, which frees 7.29 eV. The atoms then move, by 5.7 amu^½ Å in mass-weighted distance, and give 3.37 eV to phonons, so the emission peaks at 3.92 eV. Of that relaxation, 0.72 eV is the correction for the cell's size, mostly for the ions' polarisation beyond it. The motion and its forces are only those within the cell. Any error in HSE06's gap passes into these energies. So this capture's relaxation probably includes a step from one well to another, which one pair of parabolas doesn't describe, and no phonon energy, Huang–Rhys factor, barrier or width is given. The hole is taken from its band's edge, though by this method it first traps itself in this crystal, by 1.42 eV, which would lower the zero-phonon line by as much. In our tests of an earlier version of this method in GaN, emission peaks were 0.15 to 0.9 eV too low, or 4 to 26% of its gap.", "The search stops at a charge of −1, though the defect may have room for more electrons. So a level may be missing, and the formation energy too high where the Fermi level is high.", "F₂ is taken as no richer than at 1000 K and 1 bar, and all else is at 0 K. With the Fermi level less than 2.74 eV above the valence-band top its energy is below zero, so it would form until it had pushed the Fermi level back.", "HSE06 often makes so wide a gap too narrow, by a few tenths of an eV or, in the widest, by over 2 eV, so levels may lie further from one edge or both than is given, and one just inside the true gap may be missed. The edges' error also passes into the formation energies of charged states, and of those with a shallow or localised carrier.", "The chemical potentials rest on energies at 0 K in r²SCAN, by our DFT code, of the elements, the host and any competing phases, each relaxed within its symmetry and searched for lower magnetic states in small cells. Those phases were picked from lists of known and predicted crystals by earlier calculations and learned potentials' estimates, so one may have been missed. Unmeasured cells that seem to be only the host with a little of the guest weren't counted.", "The potentials depend on a compound of which our lists have no measured structure. If it isn't really so stable, the defect would usually cost less."], "on HSE06": ["Our DFT code then relaxed the perfect cell and three of the defect's structures in HSE06, on the same lattice. The perfect cell's atoms hardly moved. The valence-band top and the gap of 9.47 eV are HSE06's by our DFT code for the crystal's own cell, whose atoms were relaxed likewise, but on a k-mesh and with its symmetry kept. That hardly changed the gap.", "At each structure's end our DFT code searched for a lower electronic state, with the net spin free. The atoms were held in that search, so it can miss a state that is lower only once they have moved. For the states that count it found none more than 0.03 eV lower.", "With r²SCAN, VASP also relaxed the states that are stable or nearly so in a larger supercell, of 192 atoms whose images lie 13.1 Å apart, and corrected them likewise. That changed their energies by +0.10 eV at +1, 0.00 eV at 0 and +0.04 eV at −1. HSE06 wasn't run in that cell, and its energies at those charges are given the same changes. A still larger cell might move a level by up to as much again, either way. Any other charge takes the change of the nearest one that was repeated.", "As the Fermi level rises through the gap, the defect's charge goes from +1 to 0, then −1. (+1/0) lies 7.70 eV above the valence-band top and 1.77 eV below the conduction-band bottom. (0/−1) lies 8.16 eV above the valence-band top and 1.31 eV below the conduction-band bottom.", "Counting from the valence-band top, the study from r²SCAN's energies, in the same gap, has (+1/0) at 7.29 eV; (0/−1) at 8.19 eV.", "At a charge of +1, it has 4 F at 1.38 to 1.46 Å, where Mg had 6 F at 1.99 Å (of which 2 F are now 2.66 to 2.72 Å away), and lies 0.7 Å off the site, and 2 F atoms have moved 0.8 Å towards the defect's site. At a charge of 0, with one unpaired electron and 64% of the atoms' spin on one B, it has 3 F at 1.46 Å, where Mg had 6 F at 1.99 Å (of which 3 F are now 2.55 to 2.59 Å away), and lies 0.6 Å off the site. At a charge of −1, it has 2 F at 1.43 Å, where Mg had 6 F at 1.99 Å (of which 4 F are now 2.64 to 3.16 Å away), and lies 1.5 Å off the site, and one F atom has moved 0.8 Å away from the defect's site.", "The defect's own relaxation in HSE06 gained 0.03 eV at +1, 0.02 eV at 0 and 0.02 eV at −1.", "At a charge of 0 the defect can capture a hole from the valence-band top, which frees 7.70 eV. The atoms then move, by 5.8 amu^½ Å in mass-weighted distance, and give 3.75 eV to phonons, so the emission peaks at 3.95 eV. Of that relaxation, 0.73 eV is the correction for the cell's size, mostly for the ions' polarisation beyond it. The motion and its forces are only those within the cell. Any error in HSE06's gap passes into these energies. So this capture's relaxation probably includes a step from one well to another, which one pair of parabolas doesn't describe, and no phonon energy, Huang–Rhys factor, barrier or width is given. This hybrid's light, as it's calculated here, wasn't checked against measurement.", "The search stops at a charge of −1, though the defect may have room for more electrons. So a level may be missing where the Fermi level is high.", "HSE06 often makes so wide a gap too narrow, by a few tenths of an eV or, in the widest, by over 2 eV, so levels may lie further from one edge or both than is given, and one just inside the true gap may be missed."], "on DD-RSH-CAM": ["Our DFT code then relaxed the perfect cell and three of the defect's structures in DD-RSH-CAM, on the same lattice. The perfect cell's atoms moved by up to 0.01 Å, which gained 0.03 eV, and the defect's structures were given the same moves beforehand. The valence-band top and the gap of 14.21 eV are DD-RSH-CAM's by our DFT code for the crystal's own cell, whose atoms were relaxed likewise, but on a k-mesh and with its symmetry kept. That widened the gap by 0.01 eV. DD-RSH-CAM's share of exact exchange falls from 100% at short range to 51% at long range, which is the inverse of the crystal's electronic permittivity, and is half way between at 0.3 Å.", "At each structure's end our DFT code searched for a lower electronic state, with the net spin free. The atoms were held in that search, so it can miss a state that is lower only once they have moved. For the states that count it found none more than 0.03 eV lower.", "With r²SCAN, VASP also relaxed the states that are stable or nearly so in a larger supercell, of 192 atoms whose images lie 13.1 Å apart, and corrected them likewise. That changed their energies by +0.10 eV at +1, 0.00 eV at 0 and +0.04 eV at −1. DD-RSH-CAM wasn't run in that cell, and its energies at those charges are given the same changes. A still larger cell might move a level by up to as much again, either way. Any other charge takes the change of the nearest one that was repeated.", "As the Fermi level rises through the gap, the defect's charge goes from +1 to 0, then −1. (+1/0) lies 11.27 eV above the valence-band top and 2.94 eV below the conduction-band bottom. (0/−1) lies 11.65 eV above the valence-band top and 2.56 eV below the conduction-band bottom.", "Counting from the valence-band top, the study from r²SCAN's energies, in HSE06's gap of 9.5 eV, has (+1/0) at 7.29 eV; (0/−1) at 8.19 eV. That puts (+1/0) 2.18 eV and (0/−1) 1.28 eV below HSE06's conduction-band bottom.", "At a charge of +1, it has 4 F at 1.34 to 1.42 Å, where Mg had 6 F at 1.99 Å (of which 2 F are now 2.77 to 2.85 Å away), and lies 0.7 Å off the site, and 2 F atoms have moved 0.8 Å towards the defect's site. At a charge of 0, with one unpaired electron and 65% of the atoms' spin on one B, it has 3 F at 1.41 to 1.44 Å, where Mg had 6 F at 1.99 Å (of which 3 F are now 2.70 Å away), and lies 0.7 Å off the site. At a charge of −1, it has 2 F at 1.39 Å, where Mg had 6 F at 1.99 Å (of which 4 F are now 2.74 to 3.26 Å away), and lies 1.4 Å off the site, and one F atom has moved 0.8 Å away from the defect's site.", "The defect's own relaxation in DD-RSH-CAM gained 0.21 eV at +1, 0.17 eV at 0 and 0.19 eV at −1.", "At a charge of 0 the defect can capture a hole from the valence-band top, which frees 11.27 eV. The atoms then move, by 6.4 amu^½ Å in mass-weighted distance, and give 4.24 eV to phonons, so the emission peaks at 7.03 eV. Of that relaxation, 0.77 eV is the correction for the cell's size, mostly for the ions' polarisation beyond it. The motion and its forces are only those within the cell. Any error in DD-RSH-CAM's gap passes into these energies. So this capture's relaxation probably includes a step from one well to another, which one pair of parabolas doesn't describe, and no phonon energy, Huang–Rhys factor, barrier or width is given. This hybrid's light, as it's calculated here, wasn't checked against measurement.", "The search stops at a charge of −1, though the defect may have room for more electrons. So a level may be missing where the Fermi level is high.", "In our tests on seven alkali halides, DD-RSH-CAM's gap was within 0.45 eV of the measured one in five, and 0.8 and 1.3 eV too wide in the two fluorides. So this gap may be too wide, and levels may lie nearer one edge or both than is given."]}, "run_times": ["HSE06 single point, with a search for lower states, in our DFT code, 2 runs (78 atoms): 94 to 225 s each on 8 vCPUs (AMD EPYC).", "HSE06 relaxation, with a search for lower states, in our DFT code, 4 runs (78 atoms): 119 to 364 s each on 8 vCPUs (AMD EPYC).", "HSE06 band edges of the host in our DFT code (6 atoms): 5 s on 16 vCPUs (AMD EPYC).", "HSE06 relaxation of the host's own cell in our DFT code (6 atoms): 10 s on 8 vCPUs (AMD EPYC).", "HSE06 band edges of the host in our DFT code (6 atoms): 11 s on 8 vCPUs (AMD EPYC).", "DD-RSH-CAM single point, with a search for lower states, in our DFT code, 2 runs (78 atoms): 173 to 546 s each on 8 vCPUs (AMD EPYC).", "DD-RSH-CAM relaxation, with a search for lower states, in our DFT code, 4 runs (78 atoms): 270 to 1,864 s each on 8 vCPUs (AMD EPYC, Intel Xeon).", "DD-RSH-CAM band edges of the host in our DFT code (6 atoms): 10 s on 16 vCPUs (AMD EPYC).", "DD-RSH-CAM relaxation of the host's own cell in our DFT code (6 atoms): 80 s on 8 vCPUs (Intel Xeon).", "DD-RSH-CAM band edges of the host in our DFT code (6 atoms): 14 s on 8 vCPUs (AMD EPYC).", "HSE06 single point of a reference in our DFT code, 2 runs (2 to 12 atoms): 20 to 24 s each on 8 vCPUs (AMD EPYC).", "r²SCAN single point, with a search for lower states, in our DFT code, 4 runs (78 atoms): 30 to 55 s each on 8 vCPUs (AMD EPYC).", "r²SCAN single point of a reference in our DFT code, 2 runs (2 to 12 atoms): 4 to 13 s each on 8 vCPUs (AMD EPYC, Intel Xeon).", "G₀W₀ of the host in our DFT code (6 atoms): 6 s on 16 vCPUs (AMD EPYC).", "G₀W₀ of a doped supercell in our DFT code (78 atoms): 106 s on 16 vCPUs (AMD EPYC)."]}